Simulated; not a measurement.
{"formula": "Ca8IrBi2", "space_group": "C2/m", "property": "orbital make-up of the electronic states", "method": {"name": "r²SCAN, with Löwdin's projections of the states", "program": "our DFT code", "known_error": "In our tests on 61 crystals, our DFT code and VASP agreed within 0.05 eV on a centre and 1 point on a share nine times in ten, but another choice of orbitals often changes a share by 10 to 60% of itself, and typically moves a centre by 0.1 eV, or by 0.3 for an early metal's d and 0.7 for a metal's p."}, "notes": ["Our DFT code projects the states on free atoms' orbitals, made orthogonal by Löwdin's method, and our own script averages over energy, so counts and shares are approximate.", "A shell's centre is the mean energy of the middle 80% of its filled states, over all its element's atoms, and its marks are the means around their 10% and 90% points. Its count includes its share of the bonds, so a formally empty shell has one too.", "Energies are from the Fermi level, and states are counted down to −12 eV, or −17 for Bi 6s and Bi 6p. A shell may have gaps between its marks, so its centre is a mean and needn't be a level. Weight in a distant band can pull a mark far out, and the centre too.", "Densities of states are of both spins, and are converged to about 5%, except beside narrow peaks and in dips. Those at the Fermi level are averaged over about 0.1 eV, so beside a steep edge they take in its tail.", "The rest of the states lies in shells that aren't named, such as most elements' outer s, or in no orbital, as between the atoms. Most metals' empty p shells aren't projected on, so their neighbours' counts and shares take in part of that weight.", "The empty d shell of Ca is projected on for the shares, and not for the counts.", "The d shell of Ca is wide enough to take in part of the neighbours' states, so its weight at the Fermi level can be too high.", "These states are calculated without spin–orbit coupling, which would split Bi 6p and Ir 5d.", "The remaining notes are on the crystal's structure and ground state.", "r²SCAN can give a metal moments that are too large, or that the real one lacks, and can choose the wrong order."], "caution": "The crystal's structure or ground state is in some doubt; see the notes after the results.", "values": {"filled_shells": {"Ir 5d": {"electrons_per_atom": 8.8, "centre_eV": -1.97, "lower_mark_eV": -2.2, "upper_mark_eV": -1.8}, "Bi 6s": {"electrons_per_atom": 1.9, "centre_eV": -11.2, "lower_mark_eV": -11.4, "upper_mark_eV": -9.6}, "Bi 6p": {"electrons_per_atom": 4.9, "centre_eV": -2.75, "lower_mark_eV": -3.8, "upper_mark_eV": -1.4}}, "states_at_the_fermi_level_per_eV_per_atom": 0.38, "mean_states_per_eV_per_atom_in_ranges_from_the_fermi_level": {"−1.5 to 0 eV": 0.42, "−0.3 to 0 eV": 0.41, "0 to 0.3 eV": 0.37, "0 to 1.5 eV": 0.84}, "shares_at_the_fermi_level_percent": {"Ca 3d": 63, "Bi 6p": 7, "Ir 5d": 3, "the rest": 27}, "states_at_the_fermi_level_per_eV_per_atom_of_its_element": {"Ca 3d": 0.33, "Ir 5d": 0.14, "Bi 6s": 0.008, "Bi 6p": 0.14}}, "structure": {"cell": {"a": 20.191, "b": 5.187, "c": 7.024, "beta": 106.05}, "sites": [["Ca", "4i", 0.0849, 0, 0.4151], ["Ca", "4i", 0.1404, 0, 0.9679], ["Ca", "4i", 0.2837, 0, 0.6979], ["Ca", "4i", 0.4741, 0, 0.1912], ["Ir", "2a", 0, 0, 0], ["Bi", "4i", 0.3157, 0, 0.2643]], "relaxed_in": "r²SCAN", "starting_structure": "a calculated one from the Alexandria database"}, "ground_state": {"method": "r²SCAN", "program": "our DFT code", "energy_above_hull_meV_per_atom": 101, "magnetic_order": "ferromagnetic", "kind_of_order_is_decided_in_this_method": false}, "notes_on_the_results": {"notes": ["Within 1.5 eV of the Fermi level the density of states, per eV and atom and averaged over about 0.1 eV, is highest (1.21) at +1.45 eV. Within 1.5 eV of the Fermi level it is lowest (0.059) at the lower end of that range.", "The remaining notes are on the crystal's structure and ground state.", "The magnetic order is undecided, since a rougher run with opposed spins, which are slight within the atomic spheres, ended near or below parallel spins and wasn't followed up."]}, "run_times": {"this_property": ["Our DFT code, r²SCAN single point with density of states, 4 runs (11 atoms, 294 k-points, 1,690-point k-mesh for the density of states, spin-polarised): 3.0 to 4.5 min each on 16 vCPUs, summing to 14 min.", "Of these, the runs added for the analysis of the shells (methods run: r²SCAN) used 1.8 vCPU-hours.", "Of these, the runs added for the analysis of the Fermi level (methods run: r²SCAN) used 2.0 vCPU-hours.", "A calculation may also rest on runs that weren't added for it."]}}